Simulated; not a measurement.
{"material": "amorphous SiO₂/largely crystalline HfO₂ with an oxide layer of 75% Pa and 25% In", "family": "dipole layers between amorphous silica and largely crystalline hafnia", "design": {"dopant": "In", "codopant": "Pa", "share": 75}, "added_cations_1e14_per_cm2": {"In": 1.81, "Pa": 5.44}, "method": "Learned potentials made this structure. NEP89 quenched the two films, and PET-MAD relaxed them, and then, with every mass set to 25 u, melted the middle of the stack at 5000 K, held it at 3200 K for 4.5 ps, cooled it to 1400 K in 9 ps and then to 100 K, and relaxed it. r²SCAN at 500 eV (PAW, Γ point, dipole correction) then relaxed it for up to 12 steps, towards 0.12 eV/Å. Atoms tagged 0 stayed where the potentials put them, and those tagged 2 moved as one body. The undoped stacks' and crystalline oxides' values were calculated beforehand in the DFT code, with the same PAW files. A threshold shift is the vacuum step of a blank, which is the same stack with a layer of HfO₂, less this stack's.", "check_against_measurements": "This method missed its check: for six elements, differences between mean shifts were 0.32 V off, where 0.25 was allowed and predicting no change gives 0.44. That supports a large change's direction, and not its size. The other quantities are unchecked. No measured shift was compared for In. No measured shift was compared for Pa.", "limits": "There is no silicon channel, gate metal or fixed charge, and the layer was put at the interface by hand. The potentials have no explicit long-range electrostatics. PET-MAD's energies favour large dipoles more than r²SCAN's do, so it probably exaggerates differences between layers. The slab's free faces can set its gap. The melt's height is fixed by an assumed volume for each oxide, which the added thickness mostly repeats.", "note": "This is one small glass. Its step scatters from glass to glass by 0.6 to 1.2 V, depending on the layer, so only the mean of many is a prediction. A state's shares are as the DFT code divides it among the atoms, and another division would give other shares.", "zero_of_the_shifts": "The blank only adds HfO₂ to HfO₂, which should shift nothing, yet its vacuum step lies 0.26 ± 0.05 V from that of the stack with no layer, for an unknown cause. So the zero of these shifts is unsure by about that much, and those from the blank were mostly more negative than the measured ones. This layer's mean shift is negative from the blank and positive from the stack with no layer, so the calculation doesn't show which way it moves a threshold.", "threshold_shift_of_all_cells_V": {"mean": -0.176, "standard_error": 0.06, "cells": 127, "mean_from_the_stack_with_no_layer": 0.085}, "r2SCAN": {"vacuum_step_hafnia_less_silica_eV": -1.808, "slab_gap_eV": 3.219, "highest_filled_state_shares": {"O": 0.92, "Si": 0.01, "Hf": 0.01, "Pa": 0.06, "In": 0.0}, "lowest_empty_state_shares": {"O": 0.11, "Si": 0.0, "Hf": 0.0, "Pa": 0.88, "In": 0.0}, "threshold_shift_V": 0.531, "largest_force_left_eV_per_angstrom": 0.092, "dopants": {"In": {"effective_coordination_number": 4.0, "oxygen_bond_angstrom": 2.053, "share_of_its_oxygens_on_Si": 0.62, "share_of_its_oxygens_on_Hf": 0.25}, "Pa": {"effective_coordination_number": 6.1, "oxygen_bond_angstrom": 2.206, "share_of_its_oxygens_on_Si": 0.24, "share_of_its_oxygens_on_Hf": 0.55}}, "Si_O_Si_bridges": 43, "oxygens_on_one_Si": 10, "O_O_bonds": 0}, "structure_from_the_learned_potentials": {"cell_angstrom": [10.5, 10.5, 29.0], "elements": "O O O O O O Si O Si Si Si O O O O O Si Si Si O O O O O O Si Si Si O O O Si O O O O Si O O O O Si O O O O Si Si O O Si Si O O Si O O O O O Si Si Si Si O O O Si O O O Si O O Hf O O Hf Hf Hf O O O Hf O O O O Hf O O O Hf O O Hf O O O O Hf O Hf O O Hf O O O O O O Hf Hf Hf O Hf Hf O O O Hf Hf O Hf O O O Hf O Hf O O O O O O O O Hf Hf O O Hf O O O Pa O O O O Pa O O O Pa O O Pa In O O O In Pa O O O Pa", "tags": "01000110010010111010110110011101111010000110111101110000110000011010101022221112112112212212212122211122122221112211111112221112121121212122221111111111111111111111111111", "positions_angstrom": [[2.609, 7.785, 8.085], [6.644, 5.421, 10.922], [5.663, 5.964, 8.302], [4.306, 8.141, 6.137], [8.296, 1.01, 5.974], [8.122, 6.608, 12.522], [8.639, 2.825, 11.266], [8.242, 5.737, 7.297], [5.286, 4.387, 8.236], [0.526, 5.827, 10.841], [10.488, 8.053, 6.251], [6.395, 3.799, 7.227], [0.072, 7.576, 16.661], [2.153, 3.563, 5.517], [5.148, 3.735, 9.681], [1.431, 9.732, 9.162], [1.09, 7.269, 13.497], [8.825, 5.439, 5.811], [1.29, 8.137, 8.908], [3.838, 4.085, 7.574], [4.994, 0.913, 10.263], [2.146, 8.282, 12.802], [0.274, 1.742, 5.807], [7.018, 2.959, 11.261], [5.962, 0.696, 12.91], [6.728, 1.001, 6.304], [0.624, 3.317, 6.051], [4.696, 0.647, 11.848], [7.691, 7.161, 9.565], [9.807, 10.148, 10.373], [6.477, 1.127, 7.932], [5.863, 0.189, 9.104], [0.737, 6.016, 12.471], [7.195, 10.211, 9.913], [4.74, 4.086, 12.252], [6.797, 8.0, 7.321], [0.389, 3.296, 9.221], [1.538, 8.068, 5.733], [9.853, 0.628, 8.002], [2.889, 5.972, 6.062], [6.051, 10.086, 5.88], [3.736, 8.606, 13.032], [1.007, 1.809, 9.549], [4.785, 4.361, 5.157], [3.628, 1.739, 12.372], [1.099, 4.47, 10.128], [3.897, 3.078, 13.242], [0.281, 0.358, 9.303], [9.567, 6.902, 5.513], [9.339, 3.087, 9.8], [8.349, 10.32, 11.068], [8.004, 6.286, 10.923], [9.976, 4.324, 5.481], [4.895, 9.647, 8.202], [7.15, 6.618, 8.114], [6.222, 2.207, 5.32], [1.862, 9.575, 18.435], [1.165, 7.174, 10.196], [7.487, 4.775, 5.048], [0.604, 3.731, 7.606], [3.409, 4.463, 6.04], [5.507, 8.925, 6.883], [6.265, 3.812, 5.606], [5.851, 4.053, 11.092], [4.06, 9.673, 11.86], [0.049, 7.833, 7.903], [9.302, 3.802, 12.372], [2.859, 7.511, 6.502], [9.459, 5.748, 10.511], [9.984, 9.557, 5.902], [8.647, 1.282, 11.799], [9.77, 0.587, 6.395], [8.885, 3.453, 21.938], [1.892, 8.704, 21.945], [7.136, 10.118, 22.423], [3.636, 1.058, 23.952], [0.022, 4.866, 15.833], [3.58, 0.554, 18.643], [1.833, 3.156, 19.792], [5.387, 2.205, 23.526], [6.982, 4.199, 13.907], [3.658, 7.25, 20.046], [3.641, 8.749, 23.903], [7.17, 5.748, 18.711], [0.143, 4.551, 20.233], [1.888, 5.982, 22.135], [7.138, 6.309, 23.947], [8.919, 1.626, 18.257], [7.137, 4.868, 22.422], [1.888, 3.454, 21.941], [2.011, 6.966, 18.19], [5.39, 3.451, 21.939], [3.637, 10.117, 22.427], [3.903, 7.793, 16.648], [8.887, 8.702, 21.941], [3.715, 5.775, 18.484], [0.139, 6.308, 23.95], [5.386, 0.73, 22.138], [7.138, 1.059, 23.948], [3.585, 2.083, 20.105], [5.256, 9.283, 16.134], [8.845, 9.624, 18.102], [8.886, 2.206, 23.523], [3.639, 3.5, 23.897], [5.489, 6.823, 18.371], [1.89, 7.453, 23.527], [1.888, 0.732, 22.137], [0.137, 1.06, 23.95], [3.639, 6.307, 23.948], [1.852, 1.635, 18.296], [1.938, 6.778, 14.802], [3.665, 4.595, 20.158], [0.137, 10.119, 22.426], [3.638, 4.868, 22.421], [8.853, 8.425, 19.804], [6.874, 8.291, 15.198], [5.375, 3.086, 19.825], [1.905, 8.259, 19.92], [7.126, 4.549, 20.321], [7.17, 9.841, 20.19], [8.688, 7.015, 18.235], [5.388, 7.454, 23.523], [1.888, 2.205, 23.525], [0.137, 8.75, 23.901], [5.425, 8.326, 19.855], [3.689, 9.8, 20.271], [5.556, 4.352, 18.216], [8.887, 0.729, 22.135], [0.118, 0.518, 18.544], [5.386, 8.702, 21.938], [7.114, 0.581, 18.455], [6.757, 0.203, 16.332], [5.388, 5.98, 22.133], [8.973, 2.706, 14.769], [7.135, 8.751, 23.898], [0.137, 2.003, 20.056], [7.138, 3.502, 23.899], [1.832, 4.442, 18.188], [0.134, 3.501, 23.896], [0.137, 4.869, 22.423], [8.888, 7.454, 23.526], [8.888, 5.981, 22.136], [0.032, 9.833, 20.234], [8.911, 3.084, 19.829], [5.494, 9.515, 18.228], [3.566, 10.43, 16.678], [2.542, 3.737, 13.761], [9.116, 8.935, 15.764], [4.871, 2.76, 14.535], [6.836, 2.779, 16.24], [4.819, 7.409, 12.923], [7.169, 7.258, 20.189], [2.104, 8.71, 16.346], [7.138, 2.034, 19.997], [10.226, 7.94, 14.065], [8.824, 4.429, 18.316], [5.746, 4.435, 15.771], [8.025, 9.256, 12.184], [3.76, 5.065, 16.46], [7.238, 1.58, 14.469], [2.031, 4.768, 15.388], [8.757, 10.498, 14.572], [7.534, 5.508, 16.099], [3.947, 9.302, 14.494], [6.741, 8.037, 13.119], [8.926, 4.752, 14.294], [0.423, 10.141, 16.364], [5.31, 1.598, 18.358], [0.114, 7.276, 19.92], [0.052, 5.797, 18.143]]}, "structure_after_r2SCAN": {"cell_angstrom": [10.5, 10.5, 29.0], "elements": "O O O O O O Si O Si Si Si O O O O O Si Si Si O O O O O O Si Si Si O O O Si O O O O Si O O O O Si O O O O Si Si O O Si Si O O Si O O O O O Si Si Si Si O O O Si O O O Si O O Hf O O Hf Hf Hf O O O Hf O O O O Hf O O O Hf O O Hf O O O O Hf O Hf O O Hf O O O O O O Hf Hf Hf O Hf Hf O O O Hf Hf O Hf O O O Hf O Hf O O O O O O O O Hf Hf O O Hf O O O Pa O O O O Pa O O O Pa O O Pa In O O O In Pa O O O Pa", "tags": "01000110010010111010110110011101111010000110111101110000110000011010101022221112112112212212212122211122122221112211111112221112121121212122221111111111111111111111111111", "positions_angstrom": [[2.609, 7.785, 8.085], [6.654, 5.304, 10.993], [5.663, 5.964, 8.302], [4.306, 8.141, 6.137], [8.296, 1.01, 5.974], [8.25, 6.44, 12.47], [8.653, 2.705, 11.1], [8.242, 5.737, 7.297], [5.286, 4.387, 8.236], [0.516, 5.715, 10.737], [10.488, 8.053, 6.251], [6.395, 3.799, 7.227], [0.242, 7.612, 16.357], [2.153, 3.563, 5.517], [5.083, 3.732, 9.662], [1.444, 9.684, 9.186], [1.199, 7.234, 13.236], [8.825, 5.439, 5.811], [1.288, 8.102, 8.901], [3.838, 4.085, 7.574], [5.013, 0.941, 10.236], [2.286, 8.109, 12.409], [0.274, 1.742, 5.807], [7.057, 2.84, 10.966], [6.026, 0.664, 12.845], [6.728, 1.001, 6.304], [0.624, 3.317, 6.051], [4.773, 0.526, 11.793], [7.667, 7.093, 9.599], [9.812, 10.12, 10.338], [6.477, 1.127, 7.932], [5.858, 0.183, 9.083], [0.687, 5.927, 12.372], [7.181, 10.149, 9.875], [4.782, 3.787, 12.22], [6.797, 8.0, 7.321], [0.45, 3.209, 9.172], [1.538, 8.068, 5.733], [9.853, 0.628, 8.002], [2.889, 5.972, 6.062], [6.051, 10.086, 5.88], [3.858, 8.368, 12.736], [1.092, 1.741, 9.505], [4.785, 4.361, 5.157], [3.572, 1.449, 12.373], [1.144, 4.358, 10.111], [3.776, 2.862, 13.139], [0.307, 0.32, 9.277], [9.567, 6.902, 5.513], [9.39, 2.933, 9.67], [8.346, 10.226, 11.005], [8.038, 6.126, 10.865], [9.976, 4.324, 5.481], [4.895, 9.647, 8.202], [7.15, 6.618, 8.114], [6.222, 2.207, 5.32], [2.062, 9.536, 18.049], [1.133, 7.079, 10.135], [7.487, 4.775, 5.048], [0.604, 3.731, 7.606], [3.409, 4.463, 6.04], [5.507, 8.925, 6.883], [6.265, 3.812, 5.606], [5.864, 3.91, 11.041], [4.365, 9.471, 11.666], [0.049, 7.833, 7.903], [9.323, 3.693, 12.182], [2.859, 7.511, 6.502], [9.46, 5.59, 10.355], [9.984, 9.557, 5.902], [8.614, 1.198, 11.768], [9.77, 0.587, 6.395], [9.051, 3.362, 21.526], [2.058, 8.613, 21.533], [7.301, 10.027, 22.012], [3.801, 0.967, 23.54], [0.156, 4.937, 15.579], [3.739, 0.492, 18.254], [2.019, 3.101, 19.364], [5.553, 2.114, 23.114], [7.113, 3.671, 13.724], [3.81, 7.188, 19.635], [3.806, 8.658, 23.492], [7.331, 5.689, 18.304], [0.336, 4.487, 19.788], [2.054, 5.891, 21.724], [7.304, 6.218, 23.536], [9.098, 1.567, 17.868], [7.303, 4.777, 22.01], [2.054, 3.363, 21.529], [2.116, 6.9, 17.824], [5.556, 3.36, 21.527], [3.802, 10.026, 22.015], [4.009, 7.822, 16.476], [9.053, 8.611, 21.53], [3.856, 5.765, 18.069], [0.304, 6.218, 23.538], [5.551, 0.64, 21.726], [7.303, 0.968, 23.536], [3.738, 2.002, 19.718], [5.404, 9.196, 15.819], [8.999, 9.573, 17.75], [9.052, 2.115, 23.111], [3.804, 3.409, 23.486], [5.663, 6.757, 17.984], [2.055, 7.362, 23.116], [2.053, 0.641, 21.725], [0.302, 0.969, 23.538], [3.805, 6.216, 23.536], [2.027, 1.589, 17.884], [2.09, 6.752, 14.518], [3.822, 4.527, 19.745], [0.303, 10.028, 22.014], [3.803, 4.777, 22.01], [9.004, 8.347, 19.418], [6.992, 8.149, 14.93], [5.528, 3.007, 19.443], [2.045, 8.198, 19.52], [7.267, 4.471, 19.904], [7.338, 9.763, 19.806], [8.829, 6.965, 17.807], [5.554, 7.363, 23.112], [2.053, 2.114, 23.114], [0.302, 8.659, 23.489], [5.584, 8.248, 19.464], [3.862, 9.718, 19.873], [5.681, 4.272, 17.818], [9.053, 0.638, 21.724], [0.303, 0.465, 18.144], [5.551, 8.612, 21.527], [7.287, 0.526, 18.078], [7.052, 0.011, 15.97], [5.554, 5.889, 21.721], [9.262, 2.685, 14.644], [7.3, 8.66, 23.486], [0.319, 1.942, 19.655], [7.303, 3.411, 23.488], [2.04, 4.378, 17.727], [0.3, 3.41, 23.485], [0.303, 4.778, 22.011], [9.054, 7.363, 23.115], [9.054, 5.89, 21.724], [0.223, 9.743, 19.827], [9.081, 3.01, 19.418], [5.684, 9.469, 17.862], [3.753, 10.401, 16.27], [2.386, 3.588, 13.468], [9.231, 8.884, 15.533], [4.595, 2.675, 14.55], [6.939, 2.51, 16.019], [4.877, 7.12, 12.647], [7.338, 7.173, 19.792], [2.24, 8.697, 15.979], [7.311, 1.968, 19.599], [10.465, 8.085, 13.827], [8.99, 4.384, 17.937], [5.813, 4.118, 15.546], [8.046, 9.138, 12.104], [3.961, 5.14, 16.023], [7.579, 1.45, 14.222], [2.167, 4.722, 15.11], [9.059, 10.463, 14.308], [7.618, 5.327, 15.706], [4.016, 9.048, 14.212], [6.752, 7.838, 12.9], [9.018, 4.628, 14.087], [0.547, 10.119, 16.075], [5.468, 1.52, 17.996], [0.246, 7.196, 19.527], [0.21, 5.741, 17.774]]}, "run_times": ["melt and quench of 2 cells with the learned potential PET-MAD, 64 runs (170 atoms): 4,447 to 6,312 s each on 4 vCPUs (AMD EPYC).", "r²SCAN relaxation, 128 runs (170 atoms): 335 to 3,341 s each on 16 vCPUs (AMD EPYC, Intel Xeon).", "HSE06 single point, 4 runs (170 atoms): 583 to 734 s each on 16 vCPUs (AMD EPYC)."]}